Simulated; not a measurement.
{"formula": "BeSnAsP", "space_group": "I2_12_12_1", "property": "Pockels effect", "method": {"name": "r²SCAN perturbation theory for χ⁽²⁾, the Raman tensors, the Born charges and the vibrations at Γ, in a clamped cell at 0 K and at low optical frequency", "program": "The DFT code, with our own scripts for combining those by Veithen, Gonze and Ghosez's formula", "known_error": "In our tests on three crystals whose gaps in r²SCAN are under 1.5 eV, CdSe's r was 0.9 times the measured one, GaAs's 1.4 times, and CuCl's had the wrong sign."}, "notes": ["r is in Voigt's notation, with x, y and z along a, b and c. Symmetry gives the entries that aren't listed, and all change sign in the inverted crystal.", "Each largest value is over all polarisations of the light and directions of the field. The field's sense, which isn't given, is the one that makes r positive, and its parts' signs follow that.", "A field E changes the refractive index n by −n³rE/2.", "A direction in square brackets is a lattice vector's.", "The values leave out spin–orbit coupling."], "values": {"largest_r_pm_per_V": 1.35, "largest_n3r_pm_per_V": 48.3, "largest_n3r_over_the_permittivity_along_the_field_pm_per_V": 3.88, "of_the_largest_r": {"light_polarised": "along [110]", "field": "along c", "electrons_part_pm_per_V": 1.26, "ions_part_pm_per_V": 0.09, "clamped_permittivity_along_the_field": 12.4, "vibrations_that_give_most": [{"frequency_cm-1": 136, "part_pm_per_V": 1.24, "kinetic_energy": "57% on As and 27% on Sn"}, {"frequency_cm-1": 217, "part_pm_per_V": -0.49, "kinetic_energy": "78% on As and 15% on Sn"}, {"frequency_cm-1": 332, "part_pm_per_V": -0.36, "kinetic_energy": "91% on P"}]}, "r_pm_per_V": {"r63": 1.35, "r52": 0.87, "r41": 0.82}, "electrons_parts_pm_per_V": {"r63": 1.26, "r52": 1.34, "r41": 1.35}, "ions_parts_pm_per_V": {"r63": 0.09, "r52": -0.47, "r41": -0.53}, "refractive_indices_for_light_polarised": {"along a": 3.304, "along b": 3.292, "along c": 3.186}}, "structure": {"cell": {"a": 5.509, "b": 5.508, "c": 11.087}, "sites": [["Be", "4c", 0, 0.25, 0.1321], ["Sn", "4c", 0, 0.25, 0.6268], ["As", "4b", 0.25, 0.443, 0], ["P", "4a", 0.2026, 0, 0.25]], "relaxed_in": "r²SCAN", "starting_structure": "a calculated one from the Open Quantum Materials Database"}, "ground_state": {"method": "r²SCAN", "program": "dft", "energy_above_hull_meV_per_atom": 8, "magnetic_order": "none"}, "notes_on_the_results": {"notes": ["The electrons' response keeps r²SCAN's own gap, which is about 1.0 eV on its k-mesh, though a mesh can miss the band edges. The cell is clamped, as above its acoustic resonances, so the part that a piezoelectric strain adds is left out.", "The product n³r is largest for about the same light and field as r.", "The ratio of n³r to the clamped permittivity along the field is largest for about the same light and field as r.", "The remaining notes are on the crystal's structure and ground state.", "At its size, the gap in r²SCAN is typically 20 to 40% too narrow, by our tests, and can be under half the real one."]}, "run_times": {"this_property": ["r²SCAN DFPT Raman tensors and χ⁽²⁾ with their ground state (8 atoms, 4×4×4 k-mesh, 11×11×11 k-mesh for the density and further k-points of its own for the field's response): 3.2 min on 16 vCPUs (AMD EPYC).", "r²SCAN DFPT Γ-point phonons, permittivity and Born charges with their ground state (8 atoms, 128 k-points, 432-point k-mesh for the density and further k-points of its own for the field's response): 3.2 min on 16 vCPUs (AMD EPYC).", "Together these used 1.7 vCPU-hours."]}}